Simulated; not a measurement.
{"material": "amorphous Sb₅₂S₄₈", "family": "selector and phase-change alloys", "design": {"base": "Sb", "second": "S", "second_percent": 48, "third": null, "third_percent": 0, "fourth": null, "fourth_percent": 0}, "nominal_atomic_percent": {"S": 48.0, "Sb": 52.0}, "method": "One cell of this glass, which learned potentials quenched from the melt and DFT then relaxed. One cell's values scatter about the glass's. The melts were cooled under a load, which was chosen to bring six trial glasses near their measured densities. So fast a quench leaves more disorder than a real glass has, and the composition may really crystallise or unmix. VASP then calculated the cells in r²SCAN+rVV10 at one k-point, without spin. A cell counts as relaxed if no force is over 0.15 eV/Å. A learned potential proposes how the ions follow a strain or a field, and directions in which it slides are pinned. That can leave one cell's modulus a fifth too high. The moduli are Voigt's averages, an upper bound. Neighbours are counted within 0.4 Å of the sum of their covalent radii but not across four-membered rings, and their means are over the atoms. The mean bond length averages each kind of bond's median. The formation energy is from the elements' crystals and molecules, whose runs had their own cutoff and k-meshes, with no correction. The electrons' responses are plain r²SCAN's. The spectrum is of independent electrons on a finer mesh, with the empty bands raised by HSE06's shift. Tauc's line is fitted where α is 100,000 to 400,000 per cm. The index is at 1550 nm, from that spectrum alone. The index leaves out the defects' absorption, below the Tauc gap or under 0.25 eV in r²SCAN. A nearly gapless cell's index can be a fifth from the others'.", "check_against_measurements": {"summary": "Against measurements on chalcogenide films and glasses, this method's mean error, and its root-mean-square error in a change, were: density 3% low and 4% (32 cases, and 1 with no value); Young's modulus 14% low and 20% (32 cases); index 7% high and 11% (18 cases); dielectric constant κ 4% high and 24% (8 cases, and 2 with no value); Tauc gap 22% low and 29% (27 cases). Over amorphous materials of all sorts, they were 1% high and 2% for 50 bond lengths, and 1% high and 13% for 53 coordination numbers. Between like materials the Tauc gap did no better than predicting no change. There were too few cases to judge dielectric constant κ. No formation energy or thermal conductivity was compared.", "properties": {"density": {"bar": "met", "least_change_taken_as_resolved": "10%"}, "Young's modulus": {"bar": "missed, with an error in a change of 20%, against a bar of 13% and 44% for predicting no change", "least_change_taken_as_resolved": "22%"}, "refractive index": {"bar": "missed, with an error in a change of 11%, against a bar of 3.5% and 22% for predicting no change", "least_change_taken_as_resolved": "13%"}, "mean bond length": {"bar": "missed, with an error in a change of 2.7% among films, against a bar of 2% and 22% for predicting no change", "least_change_taken_as_resolved": "4%"}, "mean coordination number": {"bar": "missed, with an error in a change of 13% (15% among films), against a bar of 10% and 69% for predicting no change", "least_change_taken_as_resolved": "17%"}}, "failed": {"Tauc gap, between like materials": "an error in a change of 29%, against a bar of 9% and 24% for predicting no change"}}, "atoms_in_the_cell": {"S": 48, "Sb": 52}, "density_g_per_cm3": 4.536, "youngs_modulus_gpa": 20.84, "mean_coordination": 2.58, "mean_bond_length_angstrom": 2.594, "formation_energy_ev_per_atom": -0.12, "bulk_modulus_gpa": 15.498, "shear_modulus_gpa": 8.167, "failures": [], "structure_from_the_learned_potential": {"cubic_cell_side_angstrom": 14.139, "positions_angstrom": {"S": [[6.666, 9.199, 6.616], [2.585, 2.626, 5.369], [4.716, 13.537, 3.081], [7.495, 12.289, 8.161], [5.029, 9.824, 3.196], [5.064, 14.023, 13.594], [13.582, 4.582, 6.456], [9.615, 3.629, 6.576], [13.996, 7.145, 8.318], [3.901, 2.702, 1.48], [11.43, 4.606, 1.923], [4.972, 0.441, 6.937], [12.946, 8.829, 5.111], [0.402, 3.152, 2.401], [10.353, 11.534, 0.48], [7.736, 12.005, 4.611], [3.693, 12.093, 8.642], [7.078, 4.613, 2.844], [7.931, 6.894, 12.331], [12.814, 12.993, 6.55], [8.299, 11.831, 11.69], [0.646, 10.272, 7.771], [12.672, 0.61, 9.848], [11.23, 8.084, 11.481], [1.316, 0.958, 8.05], [5.626, 9.462, 10.178], [8.623, 8.549, 3.56], [6.104, 3.632, 6.772], [1.891, 9.923, 11.032], [2.04, 5.867, 4.784], [1.701, 11.366, 4.827], [1.312, 0.246, 0.25], [13.392, 11.736, 12.148], [4.753, 2.264, 10.462], [7.193, 11.564, 1.165], [13.805, 13.902, 3.293], [11.529, 1.858, 4.128], [2.389, 13.677, 11.217], [8.754, 6.472, 8.846], [10.992, 0.21, 12.756], [9.353, 1.854, 1.39], [3.971, 5.67, 8.709], [10.952, 9.351, 8.1], [6.694, 3.447, 13.262], [1.472, 8.636, 2.495], [12.798, 3.063, 13.148], [7.947, 1.224, 4.44], [8.984, 0.741, 10.205]], "Sb": [[0.164, 9.05, 0.426], [0.491, 11.656, 2.723], [3.332, 3.31, 8.716], [8.963, 8.313, 10.551], [3.362, 9.712, 9.062], [0.892, 3.942, 10.316], [9.769, 5.759, 0.18], [4.941, 3.001, 4.618], [11.643, 5.664, 12.111], [12.56, 5.119, 8.638], [13.1, 9.184, 9.35], [6.833, 3.534, 10.765], [5.245, 10.296, 12.415], [3.54, 8.401, 13.754], [11.655, 8.51, 1.513], [13.308, 2.16, 6.023], [12.406, 12.851, 14.115], [0.103, 6.661, 12.858], [3.072, 1.223, 12.903], [10.783, 13.176, 10.531], [9.715, 13.542, 4.392], [9.139, 3.079, 13.403], [7.568, 9.364, 13.883], [5.108, 5.1, 1.53], [1.047, 6.193, 2.572], [10.587, 7.032, 7.265], [11.264, 2.139, 8.045], [12.426, 2.273, 1.436], [9.532, 3.262, 3.575], [0.954, 3.918, 13.245], [3.948, 5.837, 12.57], [6.559, 6.752, 6.617], [2.035, 6.565, 10.533], [6.975, 13.422, 10.265], [12.444, 6.594, 3.571], [10.523, 13.535, 7.245], [5.764, 1.084, 1.517], [5.861, 6.248, 10.502], [7.877, 1.949, 6.878], [1.693, 1.056, 2.586], [14.129, 13.079, 8.669], [8.77, 10.008, 5.543], [2.652, 0.279, 6.067], [1.734, 11.824, 12.68], [5.397, 12.144, 6.833], [1.243, 9.114, 5.651], [12.031, 10.553, 3.552], [5.672, 8.12, 1.541], [4.474, 5.81, 4.292], [4.686, 11.614, 1.549], [8.649, 13.158, 13.796], [8.825, 6.437, 4.801]]}}, "structure_relaxed_by_dft": {"cubic_cell_side_angstrom": 14.23, "positions_angstrom": {"S": [[7.116, 9.186, 7.043], [2.528, 2.443, 5.294], [4.649, 13.612, 3.042], [7.47, 12.305, 8.256], [5.003, 9.794, 3.242], [4.802, 14.033, 13.586], [13.575, 4.474, 6.06], [9.497, 3.53, 6.514], [14.001, 7.086, 8.362], [3.908, 2.742, 1.264], [11.567, 4.537, 1.974], [4.98, 0.32, 6.909], [13.14, 8.868, 5.088], [0.326, 3.091, 2.484], [10.206, 11.903, 0.667], [7.704, 11.917, 4.719], [3.75, 12.267, 8.915], [6.998, 4.433, 2.88], [8.098, 6.899, 12.157], [12.882, 13.122, 6.588], [8.367, 11.983, 11.731], [0.421, 10.345, 8.001], [12.64, 0.746, 9.877], [11.154, 8.439, 12.042], [1.284, 0.929, 8.052], [5.542, 9.419, 10.316], [8.724, 8.543, 3.794], [6.049, 3.571, 6.655], [1.905, 10.031, 11.261], [2.0, 5.865, 4.722], [2.019, 10.981, 5.217], [1.115, 0.33, 0.235], [13.339, 11.752, 12.674], [4.814, 2.319, 10.54], [7.076, 11.717, 1.179], [0.178, 13.803, 3.687], [11.539, 1.596, 4.028], [2.003, 13.782, 11.285], [9.313, 6.706, 8.765], [10.92, 0.292, 12.794], [9.396, 1.788, 1.285], [3.942, 5.647, 8.601], [11.138, 9.919, 8.888], [6.781, 3.433, 13.371], [1.605, 8.548, 2.346], [12.932, 3.138, 13.122], [7.927, 1.099, 4.32], [8.897, 0.807, 10.097]], "Sb": [[0.231, 9.036, 0.355], [1.116, 11.57, 3.043], [3.317, 3.286, 8.778], [9.297, 8.726, 10.456], [3.294, 9.89, 9.239], [0.888, 4.084, 10.289], [9.961, 5.726, 0.436], [4.917, 2.995, 4.505], [11.577, 5.986, 12.241], [12.301, 5.296, 7.958], [13.297, 9.117, 9.736], [6.914, 3.545, 10.891], [5.238, 10.463, 12.479], [3.642, 8.459, 13.79], [11.86, 8.672, 1.528], [13.22, 1.999, 5.912], [12.45, 12.877, 0.544], [0.09, 6.794, 12.716], [2.866, 1.237, 12.92], [10.754, 13.386, 10.614], [9.643, 13.462, 4.381], [9.238, 3.182, 13.47], [7.535, 9.675, 14.054], [5.125, 5.11, 1.524], [1.011, 6.167, 2.519], [10.845, 7.539, 6.862], [11.151, 2.092, 7.978], [12.592, 2.274, 1.238], [9.601, 3.091, 3.518], [0.974, 4.1, 13.198], [4.095, 5.969, 12.501], [7.21, 6.79, 7.21], [2.268, 6.598, 10.314], [6.952, 13.503, 10.321], [12.608, 6.826, 3.666], [10.533, 13.493, 7.232], [5.671, 1.002, 1.335], [6.231, 6.358, 10.606], [7.746, 1.817, 6.766], [1.822, 1.105, 2.56], [14.084, 13.263, 8.786], [9.03, 10.073, 5.693], [2.615, 0.123, 6.092], [1.582, 11.984, 12.891], [5.342, 12.11, 7.006], [1.097, 8.81, 6.164], [12.491, 11.09, 2.943], [5.745, 8.174, 1.555], [4.438, 5.815, 4.288], [4.609, 11.596, 1.607], [8.8, 13.559, 13.711], [9.045, 6.364, 4.918]]}}, "run_times": ["melt and quench on a learned NEP in LAMMPS, and an anneal on PET-MAD-S 1.6, 6 runs (100 atoms): 863 to 1,186 s each on 4 vCPUs (AMD EPYC).", "r²SCAN+rVV10 relaxation in VASP, 6 runs (100 atoms): 772 to 1,728 s each on 16 vCPUs (AMD EPYC, Intel Xeon).", "r²SCAN response to a field in VASP, 3 runs (100 atoms): 3,052 to 7,864 s each on 16 vCPUs (AMD EPYC).", "r²SCAN+rVV10 elastic constants in VASP, 5 runs (100 atoms): 814 to 1,190 s each on 16 vCPUs (AMD EPYC, Intel Xeon).", "HSE06 levels in VASP, 4 runs (100 atoms): 195 to 302 s each on 16 vCPUs (AMD EPYC).", "r²SCAN optical spectrum in VASP, 4 runs (100 atoms): 480 to 749 s each on 16 vCPUs (AMD EPYC, Intel Xeon).", "r²SCAN response to a field in VASP, with no result: 5,568 s on 16 vCPUs (AMD EPYC).", "r²SCAN+rVV10 elastic constants in VASP, with no result: 1,387 s on 16 vCPUs (AMD EPYC).", "r²SCAN+rVV10 force constants in VASP (100 atoms): 406 s on 16 vCPUs (Intel Xeon)."]}